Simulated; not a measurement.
{"formula": "Rb2Ag3Cl5", "space_group": "C2/m", "property": "spin–orbit splittings at the band edges", "method": {"name": "r²SCAN with spin–orbit coupling", "program": "dft", "known_error": "In our tests on 11 semiconductors with no atom heavier than tellurium, r²SCAN's split-off energies were typically 5% under the measured ones (in Carrier and Wei, arXiv:cond-mat/0403409), while its gaps are usually too narrow, and its spin splittings have had only one test against measurement (Sakano et al., arXiv:1205.3005)."}, "notes": ["The bands, and so the gap, were made self-consistent with spin–orbit coupling, with no atom moved.", "The crystal has an inversion, which with time reversal keeps every level twofold, so no band's spins are split.", "Coordinates of k are in the reciprocal axes of the conventional cell.", "The remaining notes are on the crystal's structure and ground state.", "r²SCAN+rVV10 puts Cu's and Ag's filled d levels too high, so such a compound's gap is typically 1 to 2 eV too narrow, and can close."], "values": {"r²SCAN_gap_without_the_coupling_eV": 2.4, "r²SCAN_gap_with_the_coupling_eV": 2.39, "valence_top_at": "near k = (1, 0.44, −0.5)", "conduction_bottom_at": "Γ", "valence_spin_splitting_meV": 0, "valence_spin_splitting_coefficient_α_eV_Å": 0, "conduction_spin_splitting_meV": 0, "conduction_spin_splitting_coefficient_α_eV_Å": 0}, "structure": {"cell": {"a": 14.592, "b": 4.235, "c": 9.035, "beta": 112.69}, "sites": [["Rb", "4i", 0.1702, 0, 0.7099], ["Ag", "2a", 0, 0, 0], ["Ag", "4i", 0.4383, 0, 0.7398], ["Cl", "2d", 0, 0.5, 0.5], ["Cl", "4i", 0.1691, 0, 0.3293], ["Cl", "4i", 0.3831, 0, 0.0412]], "relaxed_in": "r²SCAN+rVV10", "starting_structure": "a calculated one from the Alexandria database"}, "ground_state": {"method": "r²SCAN+rVV10", "program": "dft", "energy_above_hull_meV_per_atom": 3, "magnetic_order": "none"}, "notes_on_the_results": {"notes": ["Without the coupling, neither edge is a threefold level that lies clear of the other bands, so no split-off energy is given."]}, "run_times": {"this_property": ["r²SCAN single point, 2 runs (10 atoms): 8 s (36 k-points) and 19 s (144 k-points) on 4 vCPUs (Intel Xeon).", "r²SCAN single point with band energies (10 atoms, 36 k-points, bands at 99 k-points): 12 s on 16 vCPUs (Intel Xeon).", "r²SCAN single point with band energies, 2 runs (10 atoms, 36 k-points): 10 s (bands at 15 k-points) and 19 s (bands at 28 k-points) on 4 vCPUs (Intel Xeon).", "r²SCAN+SOC single point with band energies (10 atoms, 36 k-points, with a search for the band edges over many further k-points): 13 s on 16 vCPUs (Intel Xeon).", "Together these used 10 vCPU-minutes."]}}